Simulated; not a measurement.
{"series": "Ni(CH2CHCH2)2* → Ni(CH2CHCH2)(CH2CHCH)* + H* on δ-Ni₂Si(100)", "what_changes": "the layer that covers the face", "about": "These values are gathered from the members' own records, and the series may have further members that aren't given here. A pair of members is compared in the methods that have both. The methods disagree on it if two put it in opposite orders, each by more than any stated margin, and it's otherwise too close to tell if one is within that margin. Signs are counted likewise. A percentage is null where the mean size is within the margin. Agreement between methods doesn't show that they're right.", "quantities": [{"quantity": "the top above the free molecule, in eV", "methods_and_checks": ["Plane-wave PAW DFT. rev-vdW-DF2 made the structures and vibrations, from starts that learned potentials proposed, and r²SCAN+rVV10, optB88-vdW and RPBE are single points on those structures. optB88-vdW is close kin to rev-vdW-DF2, so their agreement shows little. RPBE has no dispersion, so it binds large fragments too weakly, to the slab and to each other. A star marks what is adsorbed. Energies are electronic, with no zero-point energy unless they say so. PET-MAD ran with D3 dispersion. A covered cell keeps its whole layer, and no barrier to getting through that is counted. Against 15 barriers of small molecules on Ru, Rh, Ir and NiAl, derived from measurements (three are those of functionals that match molecular beams, one of them RPBE), the mean absolute error was 0.41 eV (46% of the mean size) in rev-vdW-DF2, 0.50 (55%) in r²SCAN+rVV10, 0.35 (39%) in optB88-vdW and 0.16 (18%) in RPBE. On average rev-vdW-DF2 put the 7 from the gas 0.56 eV (77%) too low, the 5 splittings on the surface 0.29 eV (31%) too low and the 3 recombinations 0.28 eV (22%) too high. In rev-vdW-DF2, 29 differences between them of over 0.2 eV (0.87 on average) were 58% off, and 86% had the right sign. So rev-vdW-DF2 missed our pass mark (0.2 eV and 25%, with differences under 50% off and 85% right in sign). RPBE met it. Trends between faces are barely tested. No measured case had a halogen, a precursor or a large ligand, or was on Mo or a silicide. That check is of clean faces. Among spectators only two values were checked, water's binding among O on Ru and CO's barrier to burning among O on Rh (with 0.44 of a layer, against the measured 0.5), and the mean absolute error was 0.18 eV (20% of the mean size) in rev-vdW-DF2, 0.33 (37%) in r²SCAN+rVV10, 0.18 (21%) in optB88-vdW and 0.27 (30%) in RPBE. These are too few for a pass."], "members": [{"member": "none", "rev-vdW-DF2": -2.29, "r²SCAN+rVV10": -2.61, "optB88-vdW": -2.1, "RPBE": -0.55}, {"member": "CH2CHCH2*, 3 in the cell, or 2.9 a nm²", "note": "Its own record lists doubts. ", "rev-vdW-DF2": -0.03, "r²SCAN+rVV10": -0.34, "optB88-vdW": 0.07, "RPBE": 2.38}, {"member": "N(CH3)2*, 3 in the cell, or 2.9 a nm²", "note": "Its own record lists doubts. ", "rev-vdW-DF2": -0.71, "r²SCAN+rVV10": -1.15, "optB88-vdW": -0.47, "RPBE": 1.81}, {"member": "I*, 5 in the cell, or 4.8 a nm²", "note": "Its own record lists doubts.", "rev-vdW-DF2": -0.21, "r²SCAN+rVV10": -0.46, "optB88-vdW": -0.12, "RPBE": 2.4}, {"member": "Cl*, 6 in the cell, or 5.7 a nm²", "rev-vdW-DF2": -0.62, "r²SCAN+rVV10": -0.96, "optB88-vdW": -0.59, "RPBE": 1.78}, {"member": "CH3*, 7 in the cell, or 6.7 a nm²", "note": "Its own record lists doubts. ", "rev-vdW-DF2": 0.4, "r²SCAN+rVV10": 0.25, "optB88-vdW": 0.2, "RPBE": 2.55}, {"member": "H*, 8 in the cell, or 7.6 a nm²", "note": "Its own record lists doubts. ", "rev-vdW-DF2": -1.52, "r²SCAN+rVV10": -1.82, "optB88-vdW": -1.44, "RPBE": 0.31}, {"member": "Si*, 14 in the cell, or 13.4 a nm²", "note": "Its own record lists doubts.", "rev-vdW-DF2": -1.65, "r²SCAN+rVV10": -2.11, "optB88-vdW": -1.59, "RPBE": -0.46}, {"member": "Ni*, 24 in the cell, or 22.9 a nm²", "note": "Its own record lists doubts.", "rev-vdW-DF2": -3.23, "r²SCAN+rVV10": -3.35, "optB88-vdW": -3.08, "RPBE": -1.12}], "agreement": {"margin": 0.05, "all methods but RPBE": {"on_each_member's_sign": {"agree": 8, "disagree": 1}, "on_each_pair's_order": {"agree": 35, "disagree": 1}}, "all methods": {"on_each_member's_sign": {"agree": 4, "disagree": 5}, "on_each_pair's_order": {"agree": 34, "disagree": 1, "too_close_to_tell": 1}}, "r²SCAN+rVV10 against rev-vdW-DF2": {"on_each_member's_sign": {"agree": 8, "disagree": 0, "too_close_to_tell": 1}, "on_each_pair's_order": {"agree": 36, "disagree": 0}, "mean_difference": -0.299, "mean_absolute_difference_as_percent_of_the_mean_size": 25.2, "mean_absolute_difference_in_changes_between_members_as_percent_of_their_mean_size": 9.7}, "optB88-vdW against rev-vdW-DF2": {"on_each_member's_sign": {"agree": 8, "disagree": 0, "too_close_to_tell": 1}, "on_each_pair's_order": {"agree": 35, "disagree": 1}, "mean_difference": 0.0822, "mean_absolute_difference_as_percent_of_the_mean_size": 10.7, "mean_absolute_difference_in_changes_between_members_as_percent_of_their_mean_size": 9.7}, "RPBE against rev-vdW-DF2": {"on_each_member's_sign": {"agree": 4, "disagree": 4, "too_close_to_tell": 1}, "on_each_pair's_order": {"agree": 34, "disagree": 0, "too_close_to_tell": 2}, "mean_difference": 2.11, "mean_absolute_difference_as_percent_of_the_mean_size": 177.9, "mean_absolute_difference_in_changes_between_members_as_percent_of_their_mean_size": 37.8}}}]}